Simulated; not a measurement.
{"formula": "Co2Ni2Rh", "space_group": "C2/m", "property": "orbital make-up of the electronic states", "method": {"name": "r²SCAN, with Löwdin's projections of the states", "program": "our DFT code", "known_error": "In our tests on 61 crystals, our DFT code and VASP agreed within 0.05 eV on a centre and 1 point on a share nine times in ten, but another choice of orbitals often changes a share by 10 to 60% of itself, and typically moves a centre by 0.1 eV, or by 0.3 for an early metal's d and 0.7 for a metal's p."}, "notes": ["Our DFT code projects the states on free atoms' orbitals, made orthogonal by Löwdin's method, and our own script averages over energy, so counts and shares are approximate.", "A shell's centre is the mean energy of the middle 80% of its filled states, over all its element's atoms, and its marks are the means around their 10% and 90% points. Its count includes its share of the bonds, so a formally empty shell has one too.", "Energies are from the Fermi level, and states are counted down to −12 eV. A shell may have gaps between its marks, so its centre is a mean and needn't be a level. Weight in a distant band can pull a mark far out, and the centre too.", "Densities of states are of both spins, and are converged to about 5%, except beside narrow peaks and in dips. Those at the Fermi level are averaged over about 0.1 eV, so beside a steep edge they take in its tail.", "The rest of the states lies in shells that aren't named, such as most elements' outer s, or in no orbital, as between the atoms. Most metals' empty p shells aren't projected on, so their neighbours' counts and shares take in part of that weight.", "The remaining notes are on the crystal's structure and ground state.", "r²SCAN puts the magnetic metals Cr, Fe and Co too low in energy beside many of their compounds, so one that has been made can seem unstable, most of all where that element is among its competing phases.", "r²SCAN can give a metal moments that are too large, or that the real one lacks, and can choose the wrong order."], "caution": "The crystal's structure or ground state is in some doubt; see the notes after the results.", "values": {"filled_shells": {"Co 3d": {"electrons_per_atom": 7.7, "centre_eV": -2.97, "lower_mark_eV": -5.1, "upper_mark_eV": -0.8}, "Ni 3d": {"electrons_per_atom": 8.8, "centre_eV": -2.35, "lower_mark_eV": -4.4, "upper_mark_eV": -0.8}, "Rh 4d": {"electrons_per_atom": 8.4, "centre_eV": -3.28, "lower_mark_eV": -5.5, "upper_mark_eV": -0.9}}, "states_at_the_fermi_level_per_eV_per_atom": 0.77, "mean_states_per_eV_per_atom_in_ranges_from_the_fermi_level": {"−1.5 to 0 eV": 1.38, "−0.3 to 0 eV": 0.76, "0 to 0.3 eV": 1.04, "0 to 1.5 eV": 0.97}, "shares_at_the_fermi_level_percent": {"Co 3d": 44, "Ni 3d": 31, "Rh 4d": 14, "the rest": 11}, "states_at_the_fermi_level_per_eV_per_atom_of_its_element": {"Co 3d": 0.85, "Ni 3d": 0.59, "Rh 4d": 0.53}}, "structure": {"cell": {"a": 7.959, "b": 3.607, "c": 5.615, "beta": 134.92}, "sites": [["Co", "4i", 0.4021, 0, 0.2077], ["Ni", "4i", 0.197, 0, 0.6005], ["Rh", "2a", 0, 0, 0]], "relaxed_in": "r²SCAN", "starting_structure": "a calculated one from the Alexandria database"}, "ground_state": {"method": "r²SCAN", "program": "our DFT code", "energy_above_hull_meV_per_atom": 28, "magnetic_order": "ferromagnetic"}, "notes_on_the_results": {"notes": ["Within 1.5 eV of the Fermi level the density of states, per eV and atom and averaged over about 0.1 eV, is highest (2.00) at the lower end of that range. Within 1.5 eV of the Fermi level it is lowest (0.33) at the upper end of that range.", "The remaining notes are on the crystal's structure and ground state.", "The ground state leaves out spin–orbit coupling, which is strong on Rh, and can change or remove the moments, and with them the order and any gap."]}, "run_times": {"this_property": ["Our DFT code, r²SCAN single point with density of states (5 atoms, 12×12×12 k-mesh, 22×22×22 k-mesh for the density of states, spin-polarised): 1.7 min on 16 vCPUs (AMD EPYC)."]}}